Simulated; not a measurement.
{"formula": "Pd2PtAg", "space_group": "Cmmm", "property": "plasma frequency and Fermi velocity", "method": {"name": "r²SCAN", "program": "The DFT code and BoltzTraP2 26.3.1", "known_error": "In our tests on 28 metals, its plasma frequencies missed the measured ones by 13% in the median and were mostly too high, most of all in the magnets Fe and FeSn, at 1.7 and 2.6 times the measured."}, "notes": ["BoltzTraP2 interpolated the bands from 1305 irreducible k-points. The sums over the Fermi surface are at 300 K, without spin–orbit coupling. The plasma frequency is Drude's, unscreened. All electrons are taken to have one mean free path λ, which isn't calculated. Correlations that make electrons heavier are left out."], "values": {"plasma_frequency_eV": 6.27, "rms_fermi_velocity_1e5_m_per_s": 4.76, "resistivity_times_mean_free_path_1e-16_ohm_m2": 6.79, "lowest_plasma_frequency_eV": 5.64, "highest_plasma_frequency_eV": 7.25, "resistivity_times_mean_free_path_along_best_axis_1e-16_ohm_m2": 5.3, "resistivity_times_mean_free_path_along_worst_axis_1e-16_ohm_m2": 8.27}, "structure": {"cell": {"a": 5.629, "b": 7.932, "c": 2.767}, "sites": [["Pd", "4e", 0.25, 0.25, 0], ["Pt", "2c", 0.5, 0, 0.5], ["Ag", "2d", 0, 0, 0.5]], "relaxed_in": "r²SCAN", "starting_structure": "a calculated one, made by putting other elements into a structure from the Materials Project or the Crystallography Open Database and relaxing it with the learned potential PET-OMat"}, "ground_state": {"method": "r²SCAN", "program": "dft", "energy_above_hull_meV_per_atom": 0, "magnetic_order": "none"}, "notes_on_the_results": {"notes": ["The plasma frequency is 7.25 eV along c, 5.81 along b and 5.64 along a, with a root mean square of 6.27. On their own k-mesh, these sums have 1.03 states per eV and atom at the Fermi level.", "The resistivity times λ is 5.30 × 10⁻¹⁶ Ω m² along c, 7.56 along a and 8.27 along b, with a harmonic mean of 6.79."]}, "run_times": {"this_property": ["r²SCAN single point with band energies, 4 runs (4 atoms, 686 k-points): from 12 s (bands at 205 k-points) to 20 s (bands at 504 k-points) on 4 vCPUs (AMD EPYC), summing to 66 s.", "r²SCAN single point with band energies (4 atoms, 686 k-points, bands at 1,305 k-points): 13 s on 16 vCPUs (AMD EPYC).", "BoltzTraP2, band interpolation and Boltzmann transport, 3 runs (4 atoms, 8 bands): from 12 s (205 irreducible k-points) to 18 s (1,305 irreducible k-points) on 4 vCPUs (AMD EPYC), summing to 42 s.", "Together these used 11 vCPU-minutes."]}}